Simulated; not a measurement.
{"formula": "C4H10NO5P", "space_group": "P-1", "property": "band gap", "method": {"name": "HSE06, without phonons or spin–orbit coupling, but for the values that name the coupling", "program": "dft", "known_error": "In our tests on crystals of molecules or rare-gas atoms, HSE06's gap was 2 to 4.6 eV narrower than our G₀W₀'s and 3.8 narrower than one measured band gap, though 0.3 above one edge of absorption."}, "notes": ["HSE06's band edges were sought on its k-mesh, at points where the ground state's bands lie at or near their edges, and where its own levels pointed to a narrower gap. So a place that symmetry doesn't fix is usually taken from those bands, and is only rough.", "Coordinates of k are in the reciprocal axes of the conventional cell."], "structure": {"cell": {"a": 6.305, "b": 6.514, "c": 8.952, "alpha": 93.45, "beta": 95.77, "gamma": 96.46}, "sites": [["C", "2i", 0.0238, 0.2795, 0.3285], ["C", "2i", 0.0513, 0.7387, 0.1663], ["C", "2i", 0.2639, 0.9119, 0.5773], ["C", "2i", 0.4116, 0.2206, 0.069], ["H", "2i", 0.0595, 0.3371, 0.7626], ["H", "2i", 0.0308, 0.6632, 0.0533], ["H", "2i", 0.0267, 0.9008, 0.161], ["H", "2i", 0.2592, 0.0427, 0.6579], ["H", "2i", 0.2811, 0.3994, 0.4807], ["H", "2i", 0.2981, 0.9661, 0.469], ["H", "2i", 0.3347, 0.1066, 0.1369], ["H", "2i", 0.3644, 0.1761, 0.9501], ["H", "2i", 0.3832, 0.8142, 0.6184], ["H", "2i", 0.4144, 0.765, 0.9063], ["P", "2i", 0.3701, 0.5318, 0.2588], ["O", "2i", 0.057, 0.7899, 0.5486], ["O", "2i", 0.0649, 0.7543, 0.7989], ["O", "2i", 0.2717, 0.7386, 0.2324], ["O", "2i", 0.3366, 0.4194, 0.0975], ["O", "2i", 0.408, 0.426, 0.6678], ["N", "2i", 0.2234, 0.3884, 0.3681]], "relaxed_in": "r²SCAN+rVV10", "starting_structure": "a measured one from the Crystallography Open Database"}, "values": {"band_gap_eV": 7.79, "gap_type": "indirect, but nearly direct", "valence_top_at": "Γ", "conduction_bottom_at": "near k = (0.02, 0.27, −0.28)", "least_direct_gap_eV": 7.81, "least_direct_gap_at": "Γ", "band_gap_with_spin_orbit_eV": 7.79}, "ground_state": {"method": "r²SCAN+rVV10", "program": "dft", "energy_above_hull_meV_per_atom": 218, "band_gap_eV": 6.55, "magnetic_order": "none"}, "notes_on_the_results": {"notes": ["Spin–orbit coupling doesn't change the gap in r²SCAN on this structure, and so is taken not to change HSE06's.", "The remaining notes are on the crystal's structure and ground state.", "Its volume ends 10% smaller and its cell's b ends 7% shorter than in the measured structure from which it began. The calculation leaves out thermal and zero-point expansion."]}, "run_times": {"this_property": ["HSE06 single point with band energies (42 atoms, 18 k-points, bands at 8 k-points): 14 s on 16 vCPUs (AMD EPYC).", "r²SCAN single point, 2 runs (42 atoms): 4 s (30 k-points) and 24 s (120 k-points) on 16 vCPUs.", "r²SCAN single point with band energies, 3 runs (42 atoms, 30 k-points): from 6 s (bands at 30 k-points) to 24 s (bands at 134 k-points) on 16 vCPUs, summing to 42 s.", "r²SCAN+SOC single point with band energies (42 atoms, 30 k-points, with a search for the band edges over many further k-points): 33 s on 16 vCPUs (Intel Xeon).", "Together these used 31 vCPU-minutes.", "Of these, the runs added for a study of the band edges with spin–orbit coupling (methods run: r²SCAN, r²SCAN+SOC) used 27 vCPU-minutes.", "A calculation may also rest on runs that weren't added for it."]}}